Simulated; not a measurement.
{"formula": "EuIn", "space_group": "P4/mmm", "property": "electric field gradients and quadrupole couplings", "method": {"name": "r²SCAN", "program": "dft", "known_error": "In our tests on 74 crystals, none a known magnet or with a U, 83 quadrupole couplings lay typically 10% from the measured ones, but small ones can be far off, and in four salts with nearly degenerate d orbitals Fe's Mössbauer splittings were mostly 1.6 to 3 times too large."}, "notes": ["The gradients are for atoms at rest. Vzz is the tensor's principal value of largest size. A coupling is the size of eQVzz/h, for the isotope's tabulated quadrupole moment Q (Stone, IAEA, INDC(NDS)-0833, 2021).", "Spin–orbit coupling is left out, which can move the gradients at and beside Eu and In. In our tests it moved some heavy elements' by next to nothing, and Bi's in Bi₂Se₃ by over half.", "We haven't compared a gradient at Eu with measurement, so the known error doesn't cover it.", "The gradients are those of the magnetic state, whose order, uneven filling of the orbitals or slight distortion can give a site a gradient or an asymmetry that the structure's symmetry forbids. Where it makes a site's atoms differ, the largest is given. An NQR line leaves out the hyperfine field of that order, which would split it.", "The remaining notes are on the crystal's structure and ground state.", "r²SCAN puts Eu's filled 4f levels too high, which narrows the gap of a compound of divalent Eu or closes it, and its volume can be 5% too small.", "r²SCAN can choose the wrong magnetic order in a metal."], "caution": "Some of these results are doubtful; see the notes after them.", "values": {"sites": {"Eu": {"Vzz_1e21_V_per_m2": 1.27, "asymmetry": 0.0, "isotope": "151Eu", "quadrupole_coupling_size_MHz": 27.6, "highest_NQR_line_MHz": 8.29}, "In": {"Vzz_1e21_V_per_m2": -0.1, "asymmetry": 0.0, "Vzz_axis": "along c", "isotope": "115In", "quadrupole_coupling_size_MHz": 1.86, "highest_NQR_line_MHz": 0.31}}}, "structure": {"cell": {"a": 3.967, "c": 3.884}, "sites": [["Eu", "1a", 0, 0, 0], ["In", "1d", 0.5, 0.5, 0.5]], "relaxed_in": "r²SCAN", "starting_structure": "a calculated one from the Materials Project"}, "ground_state": {"method": "r²SCAN", "program": "dft", "energy_above_hull_meV_per_atom": 15, "magnetic_order": "antiferromagnetic"}, "notes_on_the_results": {"notes": ["By Löwdin's projections, In's p orbital along the axis of Vzz holds 0.69 electrons, and the two across it 0.69 each on average. These counts move charge from anions to cations, so they compare only between sites with like neighbours, and to about 0.03 electron. In our tests an imbalance of under 0.2 electron followed the gradient poorly.", "At Eu, a coarser mesh of k-points may change the gradient by up to a quarter, or by 0.04 × 10²¹ V/m² where it is small.", "The remaining notes are on the crystal's structure and ground state.", "The crystal's structure is within 0.1 Å of space group Pm-3m.", "The crystal lies 15 meV per atom above another structure of this formula, one built by analogy with a form of CaIn, in space group I4/mmm.", "The starting and relaxed structures are both distorted forms of one more symmetric crystal, but about different axes of it. The given structure, and any values by direction, are those of one domain of that distortion. A mixture of domains, or warmth, could average the distortion out."]}, "run_times": {"this_property": ["r²SCAN single point with electric field gradients, 2 runs (4 atoms, spin-polarised): 40 s (3,328 k-points) and 88 s (7,840 k-points) on 16 vCPUs (AMD EPYC).", "r²SCAN single point (4 atoms, 1,728 k-points, spin-polarised): 1.9 min on 4 vCPUs (AMD EPYC).", "Together these used 42 vCPU-minutes."]}}